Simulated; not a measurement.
{"formula": "Ti3Zn3N", "space_group": "Fd-3m", "property": "magnetic moments under pressure", "method": {"name": "r²SCAN, from cells of slightly less and more volume with the shape and atoms relaxed, at 0 K", "program": "dft", "known_error": "In our tests of r²SCAN on three strongly magnetic metals, the net moment's fall with pressure was within 12% of the measured one in two of them, but three times too small in YFe₂, and in 29 crystals whose d ln m/d ln V was 1 or more, another meta-GGA found no magnetic order in half, and typically differed by a factor of two in the rest."}, "caution": "The crystal's structure or ground state is in some doubt; see the notes after the results.", "values": {"log_moment_slope_with_log_volume": 4.3, "hydrostatic_bulk_modulus_GPa": 151}, "structure": {"origin_choice": 2, "cell": {"a": 11.4}, "sites": [["Ti", "48f", 0.4446, 0.125, 0.125], ["Zn", "16c", 0, 0, 0], ["Zn", "32e", 0.2089, 0.2089, 0.2089], ["N", "16d", 0.5, 0.5, 0.5]], "relaxed_in": "r²SCAN", "starting_structure": "a calculated one from the Materials Project"}, "ground_state": {"method": "r²SCAN", "program": "dft", "energy_above_hull_meV_per_atom": 0, "magnetic_order": "antiferromagnetic", "kind_of_order_is_decided_in_this_method": false}, "notes_on_the_results": {"notes": ["With 2% less and more volume (steps of 0.02 in ln V), and the shape and atoms relaxed, in the same magnetic order, the pressure changes by +3.15 and −2.87 GPa, which is a bulk modulus of 151 GPa.", "The integral of the spin density's size, which is 0.13 μB per atom, changes by −9.67% when squeezed and by +7.53% when stretched, so d ln m/d ln V is 4.30.", "The remaining notes are on the crystal's structure and ground state.", "The magnetic order is undecided, since the lowest states are too close to rank with confidence. DFT often gives a metal weak moments that the real one lacks, so this one's may not be real."]}, "run_times": {"this_property": ["r²SCAN relaxation in a fixed cell, 5 runs (28 atoms, 6×6×6 k-mesh, spin-polarised): from 2.1 min (1 step) to 8.3 min (4 steps) on 16 vCPUs (AMD EPYC), summing to 24 min."]}}